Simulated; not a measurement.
{"formula": "Sr2La3Ti2O10", "space_group": "Pm", "property": "relaxed structure and formation energy", "method": {"name": "r²SCAN+U (U = 1.4 eV on Ti)", "program": "dft", "known_error": "On oxides and halides with a U in our tests, it missed measured formation enthalpies by 0.03 eV per atom and volumes by 1% on average. Its competing phases and elements may have used any of our builds. Put on one zero, their energies agreed within 0.13 meV per atom in nine of ten, but about one magnetic run in fifty ended in another state."}, "notes": ["A learned potential took the relaxation's first steps, and DFT finished it. No distortion of lower symmetry was looked for, except any that an order of spins or orbitals brings, so the crystal may be unstable against one.", "The hull is built from a list of measured and predicted phases of these elements, in the same method. Most of those were relaxed by a learned potential and then loosely by DFT, which in a few left the potential's cell as it was.", "The energies of the metals with a U, and of O₂, F₂ and Cl₂, each have a shift that is fitted to measured formation enthalpies.", "A label such as Sr1 counts that element's sites, in the structure's order.", "The formation energy is relative to fcc Sr (ferromagnetic in r²SCAN, unlike the real metal; the moments lower that metal by about 8 meV per Sr atom), double hcp La, Ti's fitted energy and O₂'s fitted energy.", "Its gap is called direct or indirect in the zone of the magnetic cell, which is twice as large as the crystal's primitive cell and folds its bands.", "In our tests on six oxides and oxyhalides of Ti or V with one d electron, the gap in r²SCAN with a U was 0.1 to 0.7 eV too narrow in three, but about 0.8 too wide in the three whose measured gaps are only 0.1 to 0.2 eV.", "r²SCAN+U can choose the wrong magnetic order, or give one to a crystal that really has none.", "A U can give moments to a compound with one d electron that really has none, as it does the metal SrVO₃, and VO₂, whose ions really pair.", "With a U, an order of the d orbitals can distort a crystal far more than it really does."], "caution": "Some of these results are doubtful; see the notes after them.", "structure": {"cell": {"a": 6.855, "b": 5.549, "c": 12.416, "beta": 94.49}, "sites": [["Sr", "1a", 0, 0, 0], ["Sr", "1a", 0.4911, 0, 0.1126], ["Sr", "1b", 0.1308, 0.5, 0.7989], ["Sr", "1b", 0.6294, 0.5, 0.9094], ["La", "1a", 0.2721, 0, 0.5771], ["La", "1a", 0.7209, 0, 0.392], ["La", "1a", 0.7592, 0, 0.7103], ["La", "1b", 0.3536, 0.5, 0.3702], ["La", "1b", 0.8724, 0.5, 0.198], ["La", "1b", 0.8966, 0.5, 0.5117], ["Ti", "1a", 0.1247, 0, 0.2695], ["Ti", "1a", 0.373, 0, 0.8525], ["Ti", "1b", 0.2592, 0.5, 0.0602], ["Ti", "1b", 0.5031, 0.5, 0.6374], ["O", "1a", 0.0858, 0, 0.7918], ["O", "1a", 0.3947, 0, 0.3229], ["O", "1a", 0.6603, 0, 0.9069], ["O", "1a", 0.832, 0, 0.2], ["O", "1a", 0.9354, 0, 0.5593], ["O", "1b", 0.2171, 0.5, 0.5752], ["O", "1b", 0.5444, 0.5, 0.1058], ["O", "1b", 0.6806, 0.5, 0.3436], ["O", "1b", 0.7979, 0.5, 0.7053], ["O", "1b", 0.9702, 0.5, 0.9956], ["O", "2c", 0.0491, 0.2471, 0.3698], ["O", "2c", 0.181, 0.2499, 0.1663], ["O", "2c", 0.3154, 0.2454, 0.9502], ["O", "2c", 0.4362, 0.2405, 0.7406], ["O", "2c", 0.5578, 0.2529, 0.5265]], "relaxed_in": "r²SCAN+U (U = 1.4 eV on Ti)", "before_relaxation": {"source": "a calculated one from the Materials Project", "space_group": "P2_1/m", "cell": {"a": 6.884, "b": 5.6, "c": 12.382, "beta": 94.32}, "sites": [["Sr", "2e", 0.1852, 0.25, 0.1524], ["Sr", "2e", 0.6852, 0.25, 0.0461], ["La", "2e", 0.4122, 0.25, 0.4418], ["La", "2e", 0.4425, 0.25, 0.7556], ["La", "2e", 0.967, 0.25, 0.6022], ["Ti", "2e", 0.0489, 0.25, 0.8927], ["Ti", "2e", 0.8098, 0.25, 0.3168], ["O", "2a", 0, 0, 0], ["O", "2e", 0.0774, 0.25, 0.3917], ["O", "2e", 0.3443, 0.25, 0.9506], ["O", "2e", 0.5244, 0.25, 0.2411], ["O", "2e", 0.6377, 0.25, 0.6092], ["O", "2e", 0.7618, 0.25, 0.8467], ["O", "4f", 0.1111, 0.0056, 0.7823], ["O", "4f", 0.2726, 0.5002, 0.5834]]}}, "values": {"formation_energy_eV_per_atom": -3.512, "energy_above_hull_meV_per_atom": 37, "band_gap_eV": 0.84, "gap_is_direct": false, "least_direct_gap_eV": 0.87, "density_g_per_cm3": 5.98, "volume_Å3_per_atom": 13.85, "magnetic_order": "antiferromagnetic", "kind_of_order_is_decided_in_this_method": false, "net_moment_μB_per_formula_unit": 0.0, "dimensions_of_bonding": 3, "is_polar": true, "nearest_neighbours_Å": {"Ti–O": 1.89, "La–O": 2.28, "Sr–O": 2.48}, "neighbours": {"Sr1, Sr2, Sr3 and Sr4": "9 O at 2.48 to 2.89 Å", "La1": "8 O at 2.30 to 3.04 Å [2 more O at 3.20 Å]", "La2 and La6": "9 O at 2.28 to 2.85 Å", "La3": "9 O at 2.31 to 2.93 Å", "La4": "10 O at 2.29 to 3.04 Å [1 more O at 3.63 Å]", "La5": "9 O at 2.32 to 2.79 Å", "Ti1 and Ti2": "6 O at 1.89 to 2.12 Å [TiO₆ octahedron, uneven bonds, angles 84 to 94°]", "Ti3 and Ti4": "6 O at 1.99 to 2.13 Å [TiO₆ octahedron, angles 87 to 97°]", "O1": "1 Ti at 2.05 Å, 2 La at 2.38 and 3.04 Å and 3 Sr (1 at 2.70 and 2 at 2.79 Å)", "O2": "1 Ti at 1.92 Å, 3 La (1 at 2.33 and 2 at 2.85 Å) and 1 Sr at 2.74 Å", "O3 and O10": "1 Ti at 2.03 to 2.08 Å, 4 Sr at 2.49 to 2.89 Å and 1 La at 2.58 to 2.65 Å", "O4 and O9": "1 Ti at 2.12 to 2.13 Å, 2 Sr (1 at 2.48 to 2.50 and 1 at 2.82 to 2.87 Å) and 3 La at 2.55 to 2.79 Å", "O5 and O8": "5 La (3 at 2.29 to 2.46 and 2 at 2.85 Å)", "O6": "1 Ti at 2.05 Å, 4 La (1 at 2.28, 1 at 2.78 and 2 at 2.80 Å) and 1 Sr at 2.88 Å", "O7": "1 Ti at 1.99 Å, 1 La at 2.44 Å and 3 Sr (1 at 2.55 and 2 at 2.80 Å)", "O11": "1 Ti at 1.95 Å and 4 La at 2.51 to 2.75 Å", "O12": "2 Ti at 1.95 and 2.01 Å (176° apart), 2 La at 2.59 and 3.04 Å and 2 Sr at 2.67 and 2.71 Å", "O13": "2 Ti at 1.89 and 2.02 Å (178° apart) and 4 Sr at 2.60 to 2.67 Å", "O14": "2 Ti at 2.00 Å (176° apart), 2 La at 2.61 and 2.64 Å and 2 Sr at 2.69 and 2.79 Å", "O15": "1 Ti at 2.00 Å and 5 La at 2.51 to 2.93 Å"}, "shortest_distances_of_other_pairs_Å": {"La–Ti": 3.22, "Sr–Ti": 3.24, "La–La": 3.33, "Sr–Sr": 3.54, "Sr–La": 3.7, "Ti–Ti": 3.91}, "lowest_mixture_of_other_formulas": [{"formula": "Sr2TiO4", "space_group": "I4/mmm", "share_of_atoms": 0.412, "formation_energy_eV_per_atom": -3.37, "structure_is_from": "the Materials Project"}, {"formula": "La2O3", "space_group": "P-3m1", "share_of_atoms": 0.294, "formation_energy_eV_per_atom": -3.771, "structure_is_from": "the Materials Project"}, {"formula": "LaTiO3", "space_group": "Pnma", "share_of_atoms": 0.294, "formation_energy_eV_per_atom": -3.576, "structure_is_from": "the Materials Project"}], "energy_above_that_mixture_meV_per_atom": 37}, "notes_on_the_results": {"notes": ["As its structure relaxed, its spins took another pattern, or gathered on other atoms, than in any order that was first compared. In most such crystals with a gap, another of our runs found a state with parallel spins that lay nearly as low, or lower. So its lead over parallel spins may not measure their coupling, and the kind of order isn't decided.", "The crystal's relaxation began in space group P2_1/m with 34 atoms in the primitive cell, and didn't keep that symmetry.", "Through its 9 O, each Sr shares faces with 3 Sr, 0 to 2 La and 4 Ti, edges with 1 to 3 Sr and 1 to 5 La, and corners with 4 Sr, 3 to 4 La and 1 Ti. Through its 8 to 10 O, each La shares faces with 0 to 2 Sr, 1 to 7 La and 1 to 3 Ti, edges with 0 to 3 Sr, 0 to 6 La and 0 to 1 Ti, and corners with 1 to 3 Sr, 3 to 7 La and 0 to 3 Ti. Through its 6 O, each Ti shares faces with 2 to 6 Sr and 1 to 6 La, an edge with 0 to 1 La, and corners with 1 Sr, 1 to 3 La and 2 to 4 Ti (Ti–O–Ti 176 to 178°).", "Another structure of this formula, one from the Materials Project in space group P2_1/m, lies 5 meV per atom above the crystal, which counts as a tie, and has nearly the same volume.", "Against the structure on which the magnetic orders were first compared, the lowest one's relaxation shifts atoms by up to 0.28 Å.", "Occupations of the d shells' natural orbitals, out of 1 for each spin, with U = 1.4 eV on Ti: Ti2, 0.29, 0.28, 0.23, 0.18, 0.16 in both spins; Ti3, majority 0.81, 0.26, 0.22, 0.14 × 2 and minority 0.24, 0.22, 0.13, 0.12, 0.11; Ti1, 0.29 × 2, 0.21, 0.17, 0.16 in both spins; Ti4, majority 0.87, 0.25, 0.23, 0.14, 0.12 and minority 0.23, 0.22, 0.12, 0.11, 0.09.", "The electrons with a U may settle in several states, and this is the lowest that a search found in this cell. The orbitals with a U have less symmetry than the starting structure, and the atoms were free to follow."]}, "run_times": {"relaxation_and_ground_state": ["The learned potential PET-MAD, first guess at the structure, which DFT may not use (34 atoms): 22 s on 4 vCPUs (AMD EPYC).", "r²SCAN+U single point, 65 runs: from 13 s (34 atoms, 60 k-points, light settings) to 7.7 min (136 atoms, 24 k-points, spin-polarised) on 16 vCPUs, summing to 86 min.", "r²SCAN+U single point, 2 runs (34 atoms, 12 k-points, spin-polarised, light settings): 26 to 39 s each on 4 vCPUs (AMD EPYC).", "r²SCAN+U search for the lowest filling of the orbitals, 4 runs (34 atoms, 9 k-points, spin-polarised, light settings): 54 s to 17 min each on 4 vCPUs, summing to 35 min.", "r²SCAN+U search for the lowest filling of the orbitals (68 atoms, 4 k-points, spin-polarised, light settings): 44 s on 16 vCPUs (Intel Xeon).", "r²SCAN+U relaxation, 14 runs: from 57 s (34 atoms, 48 k-points, 7 steps) to 25 min (34 atoms, 105 k-points, spin-polarised, 21 steps) on 16 vCPUs, summing to 89 min.", "r²SCAN+U single point, 2 runs (34 atoms, 60 k-points, spin-polarised, light settings): 2.9 to 5.0 min each on 16 vCPUs.", "r²SCAN+U relaxation, 11 runs: from 1.8 min (68 atoms, 30 k-points, spin-polarised, 2 steps) to 28 min (136 atoms, 12 k-points, spin-polarised, 8 steps) on 16 vCPUs (Intel Xeon), summing to 89 min.", "r²SCAN+U relaxation (34 atoms, 48 k-points, 7 steps): 3.2 min on 4 vCPUs (Intel Xeon).", "r²SCAN+U single point, 40 runs (spin-polarised): from 29 s (34 atoms, 48 k-points, light settings) to 24 min (136 atoms, 24 k-points) on 16 vCPUs (Intel Xeon), summing to 2.1 h.", "r²SCAN+U single point, 2 runs (34 atoms): 56 s (48 k-points, light settings) and 4.2 min (24 k-points, spin-polarised) on 4 vCPUs (Intel Xeon).", "r²SCAN+U single point with band energies, 2 runs (68 atoms, 48 k-points, spin-polarised): 5.2 min (bands at 38 k-points) and 15 min (bands at 43 k-points) on 16 vCPUs (Intel Xeon).", "Together these used 115 vCPU-hours."]}}